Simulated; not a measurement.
{"formula": "Ca4Ta2O9", "space_group": "P6_3/m", "property": "refractive index and optical absorption", "method": {"name": "r²SCAN by independent particles, moved to HSE06's gap, without excitons, local fields, phonons or spin–orbit coupling", "program": "dft", "known_error": "In our tests on 54 crystals with direct gaps over 1.2 eV, it missed the refractive index measured below the gap by 3% on average, while Abbe numbers were about a quarter too high, and absorption near the edge was often only half the measured."}, "notes": ["The onsets share the error of HSE06's gap. In our tests on 35 oxides of early transition metals to which it gave over 4 eV, HSE06's gap was always wider than the measured one, mostly an edge of absorption, by 1.0 eV on average.", "The remaining notes are on the crystal's structure and ground state.", "In a wide-gap oxide of Ti, V, Nb, Ta, Mo or W, the gap in r²SCAN is typically 0 to 15% below the measured edge of absorption, by our tests."], "caution": "The crystal's structure or ground state is in some doubt; see the notes after the results.", "structure": {"cell": {"a": 5.655, "c": 15.022}, "sites": [["Ca", "2a", 0, 0, 0.25], ["Ca", "2b", 0, 0, 0], ["Ca", "4f", "1/3", "2/3", 0.1424], ["Ta", "4f", "1/3", "2/3", 0.6499], ["O", "6h", 0.428, 0.0329, 0.25], ["O", "12i", 0.057, 0.3437, 0.598]], "relaxed_in": "r²SCAN", "starting_structure": "a calculated one from the Materials Project"}, "values": {"refractive_index_at_long_wavelengths": 1.88, "electronic_permittivity": 3.53, "refractive_index_at_589_nm": 1.91, "refractive_index_at_589_nm_by_polarisation": {"across c": 1.94, "along c": 1.83}, "birefringence_at_long_wavelengths": 0.103, "birefringence_at_589_nm": 0.11, "abbe_number": 43, "onset_of_direct_absorption_at_1_per_μm_eV": 6.35, "onset_above_band_gap_eV": 0.19, "onset_of_direct_absorption_at_10_per_μm_eV": 6.58, "direct_absorption_at_589_nm_per_μm": 0, "efficiency_of_an_ideal_solar_cell_0.5_μm_thick_by_direct_absorption_percent": 0.0}, "ground_state": {"method": "r²SCAN", "program": "dft", "energy_above_hull_meV_per_atom": 34, "magnetic_order": "none"}, "notes_on_the_results": {"notes": ["Every transition is moved up by 1.08 eV, which makes the least direct gap 6.28 eV, as in HSE06. The band gap in HSE06 is 6.16 eV, and without phonons nothing is absorbed between the two.", "The transition across r²SCAN's least direct gap, at Γ, is weak: its Kane energy 2|p|²/m is 0.19 eV, as a mean over polarisations (0.28 across c and 0.00 along c). That is summed over the 2 transitions within about 0.03 eV of the lowest. The first transition at that point whose mean Kane energy is 1 eV or more lies 0.30 eV higher.", "Some polarisation reaches 1 per μm at 6.33 eV, and at 6.46 eV all of them do, a spread of 0.13 eV. By axis, it is first reached at 6.33 eV across c and 6.46 eV along c.", "Up to 13 eV, the mean ε₂, smoothed by 0.1 eV, has peaks of 5.5 at 7.3 eV, 5.1 at 9.1 eV, 5.0 at 10.5 eV and 3.7 at 12.3 eV.", "The remaining notes are on the crystal's structure and ground state.", "The crystal's relaxation began in space group P-1 with 30 atoms in the primitive cell, and ended within 0.03 Å of the higher symmetry of space group P6_3/m.", "The crystal lies 34 meV per atom above another structure of this formula, one from the Materials Project in space group P2_1/c."]}, "run_times": {"this_property": ["HSE06 single point with band energies (30 atoms, 16 k-points, bands at 5 k-points): 46 s on 16 vCPUs (AMD EPYC).", "r²SCAN single point with independent-particle optics, 2 runs (30 atoms, 40 k-points): 20 s (1 k-point for the optics, 117 empty bands) and 8.6 min (150 empty bands, k·p interpolation between the k-points) on 16 vCPUs (AMD EPYC).", "Together these used 2.6 vCPU-hours."]}}